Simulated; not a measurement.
{"formula": "C8H5ClO3", "space_group": "P2_1/c", "property": "orbital make-up of the electronic states", "method": {"name": "r²SCAN+rVV10, with Löwdin's projections of the states", "program": "our DFT code", "known_error": "In our tests on 61 crystals, our DFT code and VASP agreed within 0.05 eV on a centre and 1 point on a share nine times in ten, but another choice of orbitals often changes a share by 10 to 60% of itself, and typically moves a centre by 0.1 eV, or by 0.3 for an early metal's d and 0.7 for a metal's p."}, "notes": ["Our DFT code projects the states on free atoms' orbitals, made orthogonal by Löwdin's method, and our own script averages over energy, so counts and shares are approximate.", "A shell's centre is the mean energy of the middle 80% of its filled states, over all its element's atoms, and its marks are the means around their 10% and 90% points. Its count includes its share of the bonds, so a formally empty shell has one too.", "Energies are from the valence-band top, and states are counted down to −12 eV. A shell may have gaps between its marks, so its centre is a mean and needn't be a level. Weight in a distant band can pull a mark far out, and the centre too.", "The shares of the highest filled and the lowest empty state are means over any states that are degenerate with them. Those within 0.3 eV can differ, since a flatter band nearby can outweigh that state.", "The rest of the states lies in shells that aren't named, such as most elements' outer s, or in no orbital, as between the atoms.", "The remaining notes are on the crystal's structure and ground state.", "In a crystal of molecules, the gap in r²SCAN+rVV10 was typically 35 to 45% narrower than by G₀W₀ in our tests."], "caution": "Some of these results are doubtful; see the notes after them.", "structure": {"cell": {"a": 7.425, "b": 3.757, "c": 25.222, "beta": 99.57}, "sites": [["C", "4e", 0.0264, 0.1033, 0.3754], ["C", "4e", 0.0409, 0.6987, 0.0781], ["C", "4e", 0.0842, 0.0954, 0.6646], ["C", "4e", 0.2085, 0.2193, 0.3675], ["C", "4e", 0.2153, 0.5994, 0.071], ["C", "4e", 0.2638, 0.188, 0.6577], ["C", "4e", 0.3272, 0.0925, 0.6104], ["C", "4e", 0.3796, 0.113, 0.1993], ["H", "4e", 0.0464, 0.1459, 0.952], ["H", "4e", 0.117, 0.1759, 0.232], ["H", "4e", 0.258, 0.1039, 0.3323], ["H", "4e", 0.4624, 0.1761, 0.6047], ["H", "4e", 0.5154, 0.0351, 0.1912], ["O", "4e", 0.0179, 0.1936, 0.7082], ["O", "4e", 0.3009, 0.0669, 0.8966], ["O", "4e", 0.3307, 0.0281, 0.242], ["Cl", "4e", 0.2948, 0.7274, 0.0132]], "relaxed_in": "r²SCAN+rVV10", "starting_structure": "a measured one from the Crystallography Open Database"}, "values": {"filled_shells": {"C 2p": {"electrons_per_atom": 2.6, "centre_eV": -5.45, "lower_mark_eV": -10.3, "upper_mark_eV": -1.1}, "H 1s": {"electrons_per_atom": 0.7, "centre_eV": -6.44, "lower_mark_eV": -10.8, "upper_mark_eV": -1.7}, "O 2p": {"electrons_per_atom": 4.6, "centre_eV": -4.13, "lower_mark_eV": -8.2, "upper_mark_eV": -0.6}, "Cl 3p": {"electrons_per_atom": 5.0, "centre_eV": -2.77, "lower_mark_eV": -6.1, "upper_mark_eV": -0.9}}, "shares_within_0.3_eV_of_the_valence_band_top_percent": {"C 2p": 55, "O 2p": 23, "Cl 3p": 21, "H 1s": 1, "the rest": 1}, "shares_within_0.3_eV_of_the_conduction_band_bottom_percent": {"C 2p": 78, "O 2p": 19, "the rest": 3}, "shares_of_the_highest_filled_state_percent": {"C 2p": 52, "O 2p": 24, "Cl 3p": 21, "H 1s": 1, "the rest": 1}, "shares_of_the_lowest_empty_state_percent": {"C 2p": 79, "O 2p": 18, "the rest": 3}}, "ground_state": {"method": "r²SCAN+rVV10", "program": "our DFT code", "energy_above_hull_meV_per_atom": 283, "magnetic_order": "none"}, "notes_on_the_results": {"notes": ["What a shell has below the lowest energy that is counted, as in the 2s bands of N, O and F, is left out, so its count can be short. That limit may run through a band here, so the marks and centres of C 2p and H 1s may depend on it.", "The remaining notes are on the crystal's structure and ground state.", "Its volume ends 8% smaller than in the measured structure from which it began. The calculation leaves out thermal and zero-point expansion."]}, "run_times": {"this_property": ["Our DFT code, r²SCAN+rVV10 single point with density of states (68 atoms, 84 k-points, 360-point k-mesh for the density of states): 86 s on 16 vCPUs (AMD EPYC)."]}}